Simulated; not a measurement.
{"formula": "NbBr4", "space_group": "C2/m", "property": "dielectric response", "method": {"name": "r²SCAN perturbation theory for the field, and r²SCAN+rVV10 finite displacements for the vibrations, at 0 K", "program": "dft", "known_error": "In our tests against measurements, in r²SCAN, electronic permittivities over 5, in transition metals' compounds, were typically 16% too high (12 crystals), and static ones under 20 in those compounds were 13% off (10, mostly measured at room temperature)."}, "notes": ["In our tests on crystals that have gaps under 1.5 eV and no Pb or Bi, the electronic permittivity was up to 40% off.", "The indices and the reflectance, at normal incidence, hold well below the gap and above the vibrations, and the polarisability is by Clausius and Mossotti's relation. A single permittivity is a mean over directions, and the single index and the reflectance follow from the mean electronic permittivity. The principal indices are listed lowest first, and the birefringence is their spread.", "Tensors have x along a and y in the plane of a and b, and a Born tensor is that of the atom at its site's listed position, with a row for each direction of the field. An element's sites are numbered in the structure's order.", "The listed frequencies are harmonic, at Γ and transverse, with each degenerate set given once. Stability away from Γ wasn't calculated."], "caution": "Some of these results are doubtful; see the notes after them.", "structure": {"cell": {"a": 12.381, "b": 7.158, "c": 8.668, "beta": 131.66}, "sites": [["Nb", "4g", 0, 0.2161, 0], ["Br", "4i", 0.2196, 0, 0.1794], ["Br", "4i", 0.3091, 0, 0.8431], ["Br", "8j", 0.0329, 0.2449, 0.3129]], "relaxed_in": "r²SCAN+rVV10", "starting_structure": "a measured one from the Crystallography Open Database"}, "values": {"static_permittivity": 7.83, "electronic_permittivity": 5.27, "ionic_permittivity": 2.55, "refractive_index": 2.3, "principal_refractive_indices": [2.03, 2.265, 2.562], "birefringence": 0.532, "reflectance_below_the_gap": 0.155, "electronic_polarisability_Å3_per_formula_unit": 20.1, "static_permittivity_tensor": [[5.45, 0, -0.95], [0, 12.2, 0], [-0.95, 0, 5.85]], "electronic_permittivity_tensor": [[4.56, 0, -0.5], [0, 6.57, 0], [-0.5, 0, 4.69]], "born_charges_e": [{"site": "Nb", "mean": 3.67, "tensor": [[3.03, 0, -1.14], [0, 4.15, 0], [-1.07, 0, 3.81]]}, {"site": "Br1", "mean": -0.51, "tensor": [[-0.52, 0, -0.39], [0, -0.7, 0], [-0.38, 0, -0.32]]}, {"site": "Br2", "mean": -1.11, "tensor": [[-0.61, 0, -0.22], [0, -2.28, 0], [-0.22, 0, -0.43]]}, {"site": "Br3", "mean": -1.02, "tensor": [[-0.95, 0.1, 0.88], [0.19, -0.59, -0.27], [0.84, -0.14, -1.53]]}], "infrared_active_frequencies_cm-1": [71, 77, 81, 93, 120, 137, 152, 154, 183, 213, 284, 287], "permittivity_that_each_adds": [1.08, 0.01, 0.02, 0.07, 0.0, 0.0, 0.03, 0.23, 0.42, 0.12, 0.32, 0.25], "other_optical_frequencies_cm-1": [37, 45, 76, 87, 88, 105, 105, 128, 147, 151, 171, 209, 222, 244, 268], "highest_polar_longitudinal_frequency_cm-1": 323}, "ground_state": {"method": "r²SCAN+rVV10", "program": "dft", "energy_above_hull_meV_per_atom": 0, "magnetic_order": "none"}, "notes_on_the_results": {"notes": ["The least direct gap is only 1.08 eV in r²SCAN+rVV10, whose gaps are usually too narrow, so the electronic permittivity and the figures that grow with it may be too large. In our tests r²SCAN's ε∞ was 7% above measurement in GaAs, but 29% in Cu₂O, whose band edge has d states.", "Of the 2.55 that the ions add to the mean permittivity, 1.08 comes from the vibration at 71 cm⁻¹ (kinetic energy 72% Br and 28% Nb), 0.42 from that at 183 cm⁻¹ (59% Br and 41% Nb) and 0.32 from that at 284 cm⁻¹ (61% Nb and 39% Br). The polar vibrations' mean frequency, weighted by what each adds and taken over inverse squares, is 99 cm⁻¹.", "The lowest optical vibration's kinetic energy is 100% Br, and the highest one's 59% Nb and 41% Br.", "The structure's symmetry forbids piezoelectricity.", "The remaining notes are on the crystal's structure and ground state.", "At its size, the gap in r²SCAN+rVV10 is typically 20 to 40% too narrow, by our tests, and can be under half the real one."]}, "run_times": {"this_property": ["r²SCAN+rVV10 finite-difference Γ-point phonons with their ground state (10 atoms, 96 k-points): 85 s on 16 vCPUs (Intel Xeon).", "r²SCAN DFPT permittivity and Born charges with their ground state (10 atoms, 96 k-points, further k-points of its own for the field's response): 22 s on 16 vCPUs (AMD EPYC).", "Together these used 29 vCPU-minutes."]}}